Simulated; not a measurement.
{"formula": "Zr8In2C3N3", "space_group": "P-3m1", "property": "Bader charges", "method": {"name": "r²SCAN, with Bader's analysis of the density", "program": "our DFT code", "known_error": "In our tests on over 100 crystals, our DFT code's and VASP's mean charges of an element differed by 0.01 e in the median, and by about 0.3 e at most, in perchlorates, where our DFT code's match a calculation with all the electrons."}, "notes": ["Sites are numbered by element in the order of the structure's list, and are given only where an element's atoms differ by 0.05 e or more.", "A Bader charge is not an oxidation state: in a salt it's usually smaller, and in an alloy it also counts how the atoms share the space.", "Our own script averages the atoms' charges, and gives any maximum of the density on a bond between two like atoms of a non-metal or metalloid to those atoms.", "Electrons between the atoms, as in an electride, count as an atom's unless the density has a maximum there."], "structure": {"cell": {"a": 3.322, "c": 25.516}, "sites": [["Zr", "2c", 0, 0, 0.1546], ["Zr", "2c", 0, 0, 0.3506], ["Zr", "2d", "1/3", "2/3", 0.0513], ["Zr", "2d", "1/3", "2/3", 0.4477], ["In", "2d", "1/3", "2/3", 0.2536], ["C", "1a", 0, 0, 0], ["C", "2d", "1/3", "2/3", 0.8905], ["N", "1b", 0, 0, 0.5], ["N", "2d", "1/3", "2/3", 0.6017]], "relaxed_in": "r²SCAN", "starting_structure": "a calculated one from the Open Quantum Materials Database"}, "values": {"mean_charges_e": {"Zr": 1.76, "In": -0.96, "C": -2.09, "N": -1.98}, "charges_of_unlike_sites_e": {"Zr1": 1.66, "Zr2": 1.48, "Zr3": 1.94, "Zr4": 1.98}, "mean_basin_volumes_Å3": {"Zr": 13.1, "In": 28.3, "C": 14.5, "N": 12.9}}, "ground_state": {"method": "r²SCAN", "program": "our DFT code", "energy_above_hull_meV_per_atom": 31, "magnetic_order": "none"}, "run_times": {"this_property": ["Our DFT code, r²SCAN single point with Bader charges (16 atoms, 450 k-points): 11 s on 16 vCPUs (AMD EPYC)."]}}